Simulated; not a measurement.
{"formula": "InGa3O6", "space_group": "Cm", "property": "point defect", "of": {"defect": "Ga vacancy", "site": ["Ga", "2a", 0.4943, 0, 0.5226]}, "method": {"name": "r²SCAN supercell at one k-point, searched from several starting structures in PBEsol, corrected for its size, and set against HSE06's band edges", "program": "VASP 6.6.1, with our DFT code for the band edges and the permittivity, and pydefect 0.10.1 for the correction", "known_error": "This sort of defect wasn't checked systematically, but donors' levels deeper than 0.1 eV were 0.4 eV from measured ones on average, and anion vacancies' 0.6 eV; formation energies were 0.5 eV off for Schottky and Frenkel pairs, nearly all in halides, and a like calculation of neutral oxygen vacancies was 0.8 eV off."}, "notes": ["Only the nearest neighbours are listed, so longer bonds may be left out.", "The remaining notes are on the crystal's structure and ground state.", "The gap of an oxide of Zn, Cd, In or tetravalent Sn in r²SCAN is often half the real one."], "caution": "Some of these results are doubtful; see the notes after them.", "values": {"stable_charges": null, "transition_levels": null, "formation_energy_with_fermi_level_at_valence_band_top_eV": null, "formation_energy_with_fermi_level_in_mid_gap_eV": null}, "structure": {"cell": {"a": 11.506, "b": 3.174, "c": 6.763, "beta": 109.02}, "sites": [["In", "2a", 0, 0, 0], ["Ga", "2a", 0.2506, 0, 0.656], ["Ga", "2a", 0.4943, 0, 0.5226], ["Ga", "2a", 0.7876, 0, 0.2452], ["O", "2a", 0.3602, 0, 0.9164], ["O", "2a", 0.3065, 0, 0.4133], ["O", "2a", 0.6669, 0, 0.5822], ["O", "2a", 0.6329, 0, 0.074], ["O", "2a", 0.9572, 0, 0.291], ["O", "2a", 0.9924, 0, 0.6826]], "relaxed_in": "r²SCAN", "starting_structure": "a calculated one from the Alexandria database"}, "ground_state": {"method": "r²SCAN", "program": "our DFT code", "energy_above_hull_meV_per_atom": 96, "magnetic_order": "none"}, "notes_on_the_results": {"notes": ["The perfect crystal gains by a distortion that a defect or a carrier set off in another calculation, so it is probably unstable at 0 K, and these numbers are for the undistorted form.", "Charges from +3 to −3 were calculated, in a supercell of 90 atoms whose images lie 9.5 Å apart. There, at one mean-value k-point, away from Γ, VASP relaxed 60 defect structures with PBEsol, and then, with r²SCAN, the best at each charge that the defect held. A relaxation stops, often at its first step in the second functional, once it is predicted to gain under 4 meV more in the first or 8 meV in the second, and that gain is counted. One that runs out of steps may have up to 50 meV left. The size correction (after Kumagai and Oba) uses a static permittivity of 10.1 to 19.0 by axis. Of three sites it is on the one that is lowest at a charge of −3, by 0.89 and 1.09 eV in PBEsol. Its other charges were started only there, and on another site its levels may differ.", "The band edges are HSE06's, by our DFT code, 3.3 eV apart. Aligned by the mean electrostatic potential, HSE06's valence-band top lies 0.72 eV below r²SCAN's, and its conduction-band bottom 0.29 eV above r²SCAN's, whose gap is 2.33 eV with the supercell's settings. Unless it is said below, a deep level stays put while those edges move, so its depth changes by that edge's shift.", "The defect's levels aren't settled, since at a charge of +3, +2 and +1 the whole cell rearranged. Started from the same rearrangement, the perfect supercell gains nothing that matters in PBEsol, so the rearrangement is the defect's own, and reaches too far for this cell.", "The study goes on without counting those runs of the defect, so none of the numbers below is settled. As the Fermi level rises through the gap, the defect's charge goes from +2 to +1, then −2, then −3. (+2/+1) lies 0.80 eV above the valence-band top and 2.55 eV below the conduction-band bottom. (+1/−2) isn't settled: it comes out 1.54 eV above the valence-band top and 1.81 eV below the conduction-band bottom, but would move towards the trapped hole's level by as much as that one is too deep, divided by its change of charge. The crossing (+1/−3) doesn't depend on that, and lies 1.64 eV above the valence-band top. (−2/−3) lies 1.96 eV above the valence-band top and 1.39 eV below the conduction-band bottom: its hole traps itself on a single O (one with 2 Ga neighbours). That comes from the closed shell's own orbital, counted from the band edge, which avoids the self-interaction that spreads such a carrier. This level moves with that edge, so HSE06's shift is no part of its depth.", "At a charge of −3, one O atom nearby moves 1.0 Å away from the site, and then has 2 Ga at 1.94 to 1.97 Å and 1 In at 2.07 Å, while 3 other O atoms move 0.5 to 1.0 Å away from the site. At a charge of +1, one O atom nearby moves 1.9 Å, into the empty site, and then has 2 O at 1.46 Å. At a charge of +2, with one unpaired electron and 78% of the atoms' spin on two O, one O atom nearby moves 1.9 Å, into the empty site, and then has 2 O at 1.28 to 1.46 Å. At a charge of −2 the defect has the trapped hole. 84% of its orbital is on one O. The O's 2 bonds to Ga, of 1.79 Å, lengthen by 0.11 Å.", "Formation energy, not settled: 4.08 eV with the Fermi level in mid-gap (2.02 eV at the valence-band top and −0.65 eV at the conduction-band bottom), under the conditions of growth that favour the defect most, with a chemical potential, counted from the element at 0 K, of −3.57 eV for Ga, in equilibrium with O₂ gas at 1000 K and 1 bar and solid Ga₂O₃ from the Materials Project. Under the conditions that favour it least, it costs 2.98 eV more. Where the energy is below zero, the defect would form until it had moved the Fermi level. These energies put the crystal 96 meV per atom above its competing phases of other formulas, so it is taken as level with them, which narrows the chemical potentials' range or fixes them.", "At a charge of −2 the defect can capture an electron from the conduction-band bottom, which frees 1.39 eV. Its luminescence isn't settled, since its levels aren't, so these numbers are only for information. The atoms then move, by 2.7 amu^½ Å in mass-weighted distance, and give 1.00 eV to phonons, so the emission peaks at 0.38 eV. Of that relaxation, 0.32 eV is the correction for the cell's size, mostly for the ions' polarisation beyond it. The motion and its forces are only those within the cell. By the forces that set off that motion, the phonons' mean energy is 56 meV, and so the Huang–Rhys factor is 18. That makes the band 0.56 eV wide at half its height in the cold, and 0.62 eV at 300 K. The two states' parabolas cross 0.04 eV up, which is the classical barrier to capture without light. Any error in HSE06's gap passes into these energies.", "At a charge of +3, +2, +1 and −1 at least one starting structure didn't settle, or rearranged the whole cell, and is left out. At a charge of −1 or above, the vacancy's holes can bond the anions around it in many ways. So further starting structures brought those anions together, or moved one towards the empty site. The most promising new structures, if any, were also relaxed in r²SCAN, and count where it finds them clearly lower. A still lower one isn't ruled out.", "These further numbers aren't settled. States at a charge of +3, +2 and +1 aren't counted, since the whole cell rearranged. If they are counted, then by r²SCAN's own states, at +3, +2, +1, 0, −1, −2 and −3, without the trapped one, (+2/−3) lies 1.67 eV below the conduction-band bottom, the uncounted state at a charge of +3 misses being stable by 0.08 eV and the uncounted state at a charge of +1 misses being stable by 0.81 eV.", "The remaining notes are on the crystal's structure and ground state.", "The crystal's relaxation moved far from the starting structure."]}, "run_times": {"this_property": ["Our DFT code, r²SCAN single point (10 atoms, 96 k-points): 8 s on 4 vCPUs (AMD EPYC).", "Our DFT code, HSE06 single point with band energies (10 atoms, 96 k-points, bands at 3 k-points): 15 min on 16 vCPUs (AMD EPYC).", "Our DFT code, r²SCAN single point with band energies (10 atoms, 225 k-points, bands at 4 k-points): 11 s on 4 vCPUs (AMD EPYC).", "Our DFT code, r²SCAN DFPT Γ-point phonons, permittivity and Born charges with their ground state (10 atoms, 135 k-points, further k-points of its own for the field's response): 41 s on 16 vCPUs (AMD EPYC).", "pydefect, finite-size charge corrections, 81 runs: 2 to 5 s each on 4 vCPUs, summing to 3.6 min.", "Its runs, timed or not, include those on the perfect crystal, and any on an element, but not those behind its hull of competing phases."]}}